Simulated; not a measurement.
{"series": "Ions by the loss of AsH3 from In(AsH3)X2, in the gas", "what_changes": "the ligand X", "about": "These values are gathered from the members' own records, and the series may have further members that aren't given here. A pair of members is compared in the methods that have both. The methods disagree on it if two put it in opposite orders, each by more than any stated margin, and it's otherwise too close to tell if one is within that margin. Signs are counted likewise. A percentage is null where the mean size is within the margin. Agreement between methods doesn't show that they're right.", "quantities": [{"quantity": "the threshold at 0 K of dissociative ionisation, in eV", "methods_and_checks": ["A threshold is the least energy that an electron has to bring for the parts at rest, with no barrier or resonance calculated, and a negative one means that the step gives out energy. Single points in PySCF, in a triple-zeta basis with diffuse functions (quadruple zeta for CCSD(T)), on ωB97X-D3(BJ) structures, with a shared spin–orbit shift and, unless the value is vertical, zero-point energy. A member may never have been made. Each ion has the lowest form that any start reached. Other isomers weren't searched for, and may lie lower. The check that follows covers only the members that are marked as within it. On 16 measured thresholds of dissociative ionisation (of halomethanes, three hydrides and three carbonyls), ωB97M-V is off by a mean of 0.25 eV (2.1%), which passes the limit of 3% that was set beforehand, as do its trends."], "members": [{"member": "e⁻ + InH2(AsH3) → InH2⁺ + AsH3 + 2 e⁻ (X = H)", "ωB97M-V": 6.88, "PBE0-D3(BJ)": 7.01, "r²SCAN-D4": 7.09, "B2GP-PLYP-D3(BJ)": 6.97, "CCSD(T)": 6.92}, {"member": "e⁻ + InMe2(AsH3) → InMe2⁺ + AsH3 + 2 e⁻ (X = Me)", "ωB97M-V": 5.97, "PBE0-D3(BJ)": 6.02, "r²SCAN-D4": 6.1, "B2GP-PLYP-D3(BJ)": 6.01, "CCSD(T)": 6.02}, {"member": "e⁻ + InCl2(AsH3) → InCl2⁺ + AsH3 + 2 e⁻ (X = Cl)", "ωB97M-V": 8.44, "PBE0-D3(BJ)": 8.53, "r²SCAN-D4": 8.61, "B2GP-PLYP-D3(BJ)": 8.55, "CCSD(T)": 8.45}], "agreement": {"margin": 0.05, "all methods": {"on_each_member's_sign": {"agree": 3, "disagree": 0}, "on_each_pair's_order": {"agree": 3, "disagree": 0}}, "PBE0-D3(BJ) against ωB97M-V": {"on_each_member's_sign": {"agree": 3, "disagree": 0}, "on_each_pair's_order": {"agree": 3, "disagree": 0}, "mean_difference": 0.09, "mean_absolute_difference_as_percent_of_the_mean_size": 1.3, "mean_absolute_difference_in_changes_between_members_as_percent_of_their_mean_size": 3.2}, "r²SCAN-D4 against ωB97M-V": {"on_each_member's_sign": {"agree": 3, "disagree": 0}, "on_each_pair's_order": {"agree": 3, "disagree": 0}, "mean_difference": 0.17, "mean_absolute_difference_as_percent_of_the_mean_size": 2.4, "mean_absolute_difference_in_changes_between_members_as_percent_of_their_mean_size": 3.2}, "B2GP-PLYP-D3(BJ) against ωB97M-V": {"on_each_member's_sign": {"agree": 3, "disagree": 0}, "on_each_pair's_order": {"agree": 3, "disagree": 0}, "mean_difference": 0.08, "mean_absolute_difference_as_percent_of_the_mean_size": 1.1, "mean_absolute_difference_in_changes_between_members_as_percent_of_their_mean_size": 2.8}, "CCSD(T) against ωB97M-V": {"on_each_member's_sign": {"agree": 3, "disagree": 0}, "on_each_pair's_order": {"agree": 3, "disagree": 0}, "mean_difference": 0.0333, "mean_absolute_difference_as_percent_of_the_mean_size": 0.5, "mean_absolute_difference_in_changes_between_members_as_percent_of_their_mean_size": 1.6}}}, {"quantity": "the threshold at 0 K of dissociative attachment, with the electron on what remains, in eV", "methods_and_checks": ["A threshold is the least energy that an electron has to bring for the parts at rest, with no barrier or resonance calculated, and a negative one means that the step gives out energy. Single points in PySCF, in a triple-zeta basis with diffuse functions (quadruple zeta for CCSD(T)), on ωB97X-D3(BJ) structures, with a shared spin–orbit shift and, unless the value is vertical, zero-point energy. A member may never have been made. Each ion has the lowest form that any start reached. Other isomers weren't searched for, and may lie lower. Thresholds of attachment aren't checked against measurements."], "members": [{"member": "e⁻ + InH2(AsH3) → InH2⁻ + AsH3 (X = H)", "ωB97M-V": -1.13, "PBE0-D3(BJ)": -1.02, "r²SCAN-D4": -1.01, "B2GP-PLYP-D3(BJ)": -1.0, "CCSD(T)": -1.17}, {"member": "e⁻ + InMe2(AsH3) → InMe2⁻ + AsH3 (X = Me)", "ωB97M-V": -1.07, "PBE0-D3(BJ)": -0.94, "r²SCAN-D4": -0.96, "B2GP-PLYP-D3(BJ)": -1.01, "CCSD(T)": -1.15}, {"member": "e⁻ + InCl2(AsH3) → InCl2⁻ + AsH3 (X = Cl)", "ωB97M-V": -2.96, "PBE0-D3(BJ)": -2.83, "r²SCAN-D4": -2.83, "B2GP-PLYP-D3(BJ)": -2.92, "CCSD(T)": -3.02}], "agreement": {"margin": 0.05, "all methods": {"on_each_member's_sign": {"agree": 3, "disagree": 0}, "on_each_pair's_order": {"agree": 2, "disagree": 0, "too_close_to_tell": 1}}, "PBE0-D3(BJ) against ωB97M-V": {"on_each_member's_sign": {"agree": 3, "disagree": 0}, "on_each_pair's_order": {"agree": 3, "disagree": 0}, "mean_difference": 0.123, "mean_absolute_difference_as_percent_of_the_mean_size": 7.2, "mean_absolute_difference_in_changes_between_members_as_percent_of_their_mean_size": 1.1}, "r²SCAN-D4 against ωB97M-V": {"on_each_member's_sign": {"agree": 3, "disagree": 0}, "on_each_pair's_order": {"agree": 2, "disagree": 0, "too_close_to_tell": 1}, "mean_difference": 0.12, "mean_absolute_difference_as_percent_of_the_mean_size": 7.0, "mean_absolute_difference_in_changes_between_members_as_percent_of_their_mean_size": 1.1}, "B2GP-PLYP-D3(BJ) against ωB97M-V": {"on_each_member's_sign": {"agree": 3, "disagree": 0}, "on_each_pair's_order": {"agree": 2, "disagree": 0, "too_close_to_tell": 1}, "mean_difference": 0.0767, "mean_absolute_difference_as_percent_of_the_mean_size": 4.5, "mean_absolute_difference_in_changes_between_members_as_percent_of_their_mean_size": 4.8}, "CCSD(T) against ωB97M-V": {"on_each_member's_sign": {"agree": 3, "disagree": 0}, "on_each_pair's_order": {"agree": 2, "disagree": 0, "too_close_to_tell": 1}, "mean_difference": -0.06, "mean_absolute_difference_as_percent_of_the_mean_size": 3.5, "mean_absolute_difference_in_changes_between_members_as_percent_of_their_mean_size": 2.1}}}]}